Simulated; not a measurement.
{"formula": "Zr2ZnAl3", "space_group": "P6_3/mmc", "property": "orbital make-up of the electronic states", "method": {"name": "r²SCAN, with Löwdin's projections of the states", "program": "our DFT code", "known_error": "In our tests on 61 crystals, our DFT code and VASP agreed within 0.05 eV on a centre and 1 point on a share nine times in ten, but another choice of orbitals often changes a share by 10 to 60% of itself, and typically moves a centre by 0.1 eV, or by 0.3 for an early metal's d and 0.7 for a metal's p."}, "notes": ["Our DFT code projects the states on free atoms' orbitals, made orthogonal by Löwdin's method, and our own script averages over energy, so counts and shares are approximate.", "A shell's centre is the mean energy of the middle 80% of its filled states, over all its element's atoms, and its marks are the means around their 10% and 90% points. Its count includes its share of the bonds, so a formally empty shell has one too.", "In our tests against measurement (in arXiv:1505.05245 and arXiv:2007.11150), r²SCAN put the d states of Zn and Cd 1.6 to 3.2 eV too high.", "Energies are from the Fermi level, and states are counted down to −17 eV. A shell may have gaps between its marks, so its centre is a mean and needn't be a level. Weight in a distant band can pull a mark far out, and the centre too.", "Densities of states are of both spins, and are converged to about 5%, except beside narrow peaks and in dips. Those at the Fermi level are averaged over about 0.1 eV, so beside a steep edge they take in its tail.", "The rest of the states lies in shells that aren't named, such as most elements' outer s, or in no orbital, as between the atoms. Most metals' empty p shells aren't projected on, so their neighbours' counts and shares take in part of that weight."], "caution": "The crystal's structure or ground state is in some doubt; see the notes after the results.", "structure": {"cell": {"a": 5.297, "c": 8.545}, "sites": [["Zr", "4f", "1/3", "2/3", 0.0682], ["Zn", "2a", 0, 0, 0], ["Al", "6h", 0.8296, 0.6592, 0.25]], "relaxed_in": "r²SCAN", "starting_structure": "a calculated one from the Alexandria database"}, "values": {"filled_shells": {"Zr 4d": {"electrons_per_atom": 3.2, "centre_eV": -1.51, "lower_mark_eV": -4.8, "upper_mark_eV": -0.2}, "Zn 3d": {"electrons_per_atom": 9.9, "centre_eV": -7.56, "lower_mark_eV": -7.8, "upper_mark_eV": -7.3}, "Al 3p": {"electrons_per_atom": 2.5, "centre_eV": -3.36, "lower_mark_eV": -7.4, "upper_mark_eV": -0.9}}, "states_at_the_fermi_level_per_eV_per_atom": 0.5, "mean_states_per_eV_per_atom_in_ranges_from_the_fermi_level": {"−1.5 to 0 eV": 0.66, "−0.3 to 0 eV": 0.63, "0 to 0.3 eV": 0.41, "0 to 1.5 eV": 0.36}, "shares_at_the_fermi_level_percent": {"Zr 4d": 78, "Al 3p": 13, "Zn 3d": 1, "the rest": 9}, "states_at_the_fermi_level_per_eV_per_atom_of_its_element": {"Zr 4d": 1.17, "Zn 3d": 0.018, "Al 3p": 0.13}}, "ground_state": {"method": "r²SCAN", "program": "our DFT code", "energy_above_hull_meV_per_atom": 16, "magnetic_order": "ferromagnetic", "kind_of_order_is_decided_in_this_method": false}, "notes_on_the_results": {"notes": ["Within 1.5 eV of the Fermi level the density of states, per eV and atom and averaged over about 0.1 eV, is highest (0.88) at −0.40 eV. It stays above half of that from −2.53 to +0.08 eV, which reaches beyond those 1.5 eV. Within 1.5 eV of the Fermi level it is lowest (0.15) at +0.55 eV.", "The remaining notes are on the crystal's structure and ground state.", "The crystal lies 16 meV per atom above another structure of this formula, one from the Materials Project in space group R-3m.", "The magnetic order is undecided, since the lowest states are too close to rank with confidence. DFT often gives a metal weak moments that the real one lacks, so this one's may not be real."]}, "run_times": {"this_property": ["Our DFT code, r²SCAN single point with density of states (12 atoms, 256 k-points, 1,568-point k-mesh for the density of states, spin-polarised): 30 s on 16 vCPUs (AMD EPYC)."]}}